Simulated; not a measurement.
{"formula": "Eu3(BO3)2", "space_group": "C2/c", "property": "infrared spectrum", "method": {"name": "r²SCAN, from the harmonic vibrations at Γ and the Born charges, with those charges from Berry phases, and with the electronic permittivity in HSE06", "program": "dft", "known_error": "In our tests of r²SCAN on 200 measured infrared and Raman lines of 41 crystals, half of the frequencies were within 1.6% and nine in ten within 7%, soft ones worst, but no intensity was compared with a measurement; none of those tests was on a magnet."}, "notes": ["In our tests HSE06's electronic permittivity was 5% below the measured one in MnO, but 20 and 51% above it in two compounds of Eu.", "By symmetry, the optical modes are 16Ag + 17Bg, seen in Raman spectra alone; and 15Au + 15Bu, seen in infrared spectra alone.", "Only a few kinds of bond are examined in naming a mode's motion, so it may also stretch others.", "The lines are at their harmonic, transverse frequencies. Stability away from Γ wasn't calculated. Intensities are areas, averaged over directions and for a mole of the formula as it's written. A relative one has the largest as 100, and is null where symmetry forbids the line. Brackets give the direction of the field that is absorbed. Only the main shares of the kinetic energy are given.", "The remaining notes are on the crystal's structure and ground state.", "r²SCAN can make the volume of a compound of divalent Eu 5% too small.", "r²SCAN puts europium's filled 4f states too high, so the real gap may be much wider than r²SCAN's.", "r²SCAN can choose the wrong magnetic order, or give one to a crystal that really has none."], "caution": "Some of these results are doubtful; see the notes after them.", "values": {"infrared_active_lines": 30, "strongest_line_cm-1": 1206, "its_intensity_km_per_mol": 1989, "total_intensity_km_per_mol": 8245, "highest_polar_longitudinal_frequency_cm-1": 1334, "lines": [{"frequency_cm-1": 52, "symmetry": "Ag", "relative_intensity": null, "raman_active": true, "kinetic_energy": "Eu 86%"}, {"frequency_cm-1": 77, "symmetry": "Au (∥ b)", "relative_intensity": 0, "raman_active": false, "kinetic_energy": "Eu 92%"}, {"frequency_cm-1": 85, "symmetry": "Bg", "relative_intensity": null, "raman_active": true, "kinetic_energy": "Eu 98%"}, {"frequency_cm-1": 87, "symmetry": "Bu (⊥ b)", "relative_intensity": 0, "raman_active": false, "kinetic_energy": "Eu 96%"}, {"frequency_cm-1": 91, "symmetry": "Ag", "relative_intensity": null, "raman_active": true, "kinetic_energy": "Eu 96%"}, {"frequency_cm-1": 94, "symmetry": "Bg", "relative_intensity": null, "raman_active": true, "kinetic_energy": "Eu 86%"}, {"frequency_cm-1": 107, "symmetry": "Ag", "relative_intensity": null, "raman_active": true, "kinetic_energy": "Eu 87%"}, {"frequency_cm-1": 109, "symmetry": "Bu (⊥ b)", "relative_intensity": 0, "raman_active": false, "kinetic_energy": "Eu 97%"}, {"frequency_cm-1": 110, "symmetry": "Bg", "relative_intensity": null, "raman_active": true, "kinetic_energy": "Eu 90%"}, {"frequency_cm-1": 116, "symmetry": "Au (∥ b)", "relative_intensity": 0, "raman_active": false, "kinetic_energy": "Eu 95%"}, {"frequency_cm-1": 124, "symmetry": "Bu (⊥ b)", "relative_intensity": 0, "raman_active": false, "kinetic_energy": "Eu 96%"}, {"frequency_cm-1": 128, "symmetry": "Bg", "relative_intensity": null, "raman_active": true, "kinetic_energy": "Eu 93%"}, {"frequency_cm-1": 129, "symmetry": "Ag", "relative_intensity": null, "raman_active": true, "kinetic_energy": "Eu 96%"}, {"frequency_cm-1": 130, "symmetry": "Au (∥ b)", "relative_intensity": 0, "raman_active": false, "kinetic_energy": "Eu 93%"}, {"frequency_cm-1": 142, "symmetry": "Bg", "relative_intensity": null, "raman_active": true, "kinetic_energy": "Eu 97%"}, {"frequency_cm-1": 165, "symmetry": "Bg", "relative_intensity": null, "raman_active": true, "kinetic_energy": "O 77%, Eu 18%"}, {"frequency_cm-1": 175, "symmetry": "Bu (⊥ b)", "relative_intensity": 22, "raman_active": false, "kinetic_energy": "O 64%, Eu 21%", "motion": "shifts BO₃ groups"}, {"frequency_cm-1": 181, "symmetry": "Ag", "relative_intensity": null, "raman_active": true, "kinetic_energy": "O 78%, Eu 18%", "motion": "turns BO₃ groups"}, {"frequency_cm-1": 184, "symmetry": "Au (∥ b)", "relative_intensity": 0, "raman_active": false, "kinetic_energy": "O 74%, B 18%", "motion": "shifts BO₃ groups"}, {"frequency_cm-1": 202, "symmetry": "Bg", "relative_intensity": null, "raman_active": true, "kinetic_energy": "O 88%", "motion": "turns BO₃ groups"}, {"frequency_cm-1": 205, "symmetry": "Au (∥ b)", "relative_intensity": 4, "raman_active": false, "kinetic_energy": "O 84%"}, {"frequency_cm-1": 207, "symmetry": "Ag", "relative_intensity": null, "raman_active": true, "kinetic_energy": "O 86%", "motion": "stretches Eu–O"}, {"frequency_cm-1": 208, "symmetry": "Bu (⊥ b)", "relative_intensity": 8, "raman_active": false, "kinetic_energy": "O 88%", "motion": "turns BO₃ groups"}, {"frequency_cm-1": 225, "symmetry": "Bg", "relative_intensity": null, "raman_active": true, "kinetic_energy": "O 80%, B 16%", "motion": "shifts BO₃ groups"}, {"frequency_cm-1": 226, "symmetry": "Bu (⊥ b)", "relative_intensity": 17, "raman_active": false, "kinetic_energy": "O 81%", "motion": "stretches Eu–O"}, {"frequency_cm-1": 228, "symmetry": "Au (∥ b)", "relative_intensity": 31, "raman_active": false, "kinetic_energy": "O 74%, Eu 16%", "motion": "shifts BO₃ groups"}, {"frequency_cm-1": 234, "symmetry": "Ag", "relative_intensity": null, "raman_active": true, "kinetic_energy": "O 78%, B 19%", "motion": "shifts BO₃ groups"}, {"frequency_cm-1": 240, "symmetry": "Bu (⊥ b)", "relative_intensity": 5, "raman_active": false, "kinetic_energy": "O 91%", "motion": "turns BO₃ groups"}, {"frequency_cm-1": 247, "symmetry": "Bg", "relative_intensity": null, "raman_active": true, "kinetic_energy": "O 98%", "motion": "turns BO₃ groups"}, {"frequency_cm-1": 254, "symmetry": "Ag", "relative_intensity": null, "raman_active": true, "kinetic_energy": "O 94%", "motion": "turns BO₃ groups"}, {"frequency_cm-1": 261, "symmetry": "Bu (⊥ b)", "relative_intensity": 6, "raman_active": false, "kinetic_energy": "O 91%", "motion": "turns BO₃ groups"}, {"frequency_cm-1": 265, "symmetry": "Au (∥ b)", "relative_intensity": 2, "raman_active": false, "kinetic_energy": "O 92%", "motion": "turns BO₃ groups"}, {"frequency_cm-1": 272, "symmetry": "Bg", "relative_intensity": null, "raman_active": true, "kinetic_energy": "O 83%", "motion": "shifts BO₃ groups"}, {"frequency_cm-1": 272, "symmetry": "Ag", "relative_intensity": null, "raman_active": true, "kinetic_energy": "O 90%", "motion": "turns BO₃ groups"}, {"frequency_cm-1": 275, "symmetry": "Au (∥ b)", "relative_intensity": 0, "raman_active": false, "kinetic_energy": "O 91%", "motion": "turns BO₃ groups"}, {"frequency_cm-1": 285, "symmetry": "Bu (⊥ b)", "relative_intensity": 5, "raman_active": false, "kinetic_energy": "O 89%", "motion": "stretches Eu–O"}, {"frequency_cm-1": 287, "symmetry": "Ag", "relative_intensity": null, "raman_active": true, "kinetic_energy": "O 88%", "motion": "stretches Eu–O"}, {"frequency_cm-1": 302, "symmetry": "Bg", "relative_intensity": null, "raman_active": true, "kinetic_energy": "O 88%", "motion": "shifts BO₃ groups"}, {"frequency_cm-1": 305, "symmetry": "Au (∥ b)", "relative_intensity": 2, "raman_active": false, "kinetic_energy": "O 96%", "motion": "turns BO₃ groups"}, {"frequency_cm-1": 579, "symmetry": "Ag", "relative_intensity": null, "raman_active": true, "kinetic_energy": "O 92%", "motion": "bends BO₃ groups"}, {"frequency_cm-1": 579, "symmetry": "Bg", "relative_intensity": null, "raman_active": true, "kinetic_energy": "O 92%", "motion": "bends BO₃ groups"}, {"frequency_cm-1": 584, "symmetry": "Au (∥ b)", "relative_intensity": 4, "raman_active": false, "kinetic_energy": "O 91%", "motion": "bends BO₃ groups"}, {"frequency_cm-1": 587, "symmetry": "Bg", "relative_intensity": null, "raman_active": true, "kinetic_energy": "O 91%", "motion": "bends BO₃ groups"}, {"frequency_cm-1": 589, "symmetry": "Bu (⊥ b)", "relative_intensity": 3, "raman_active": false, "kinetic_energy": "O 91%", "motion": "bends BO₃ groups"}, {"frequency_cm-1": 592, "symmetry": "Au (∥ b)", "relative_intensity": 0, "raman_active": false, "kinetic_energy": "O 94%", "motion": "bends BO₃ groups"}, {"frequency_cm-1": 592, "symmetry": "Ag", "relative_intensity": null, "raman_active": true, "kinetic_energy": "O 93%", "motion": "bends BO₃ groups"}, {"frequency_cm-1": 596, "symmetry": "Bu (⊥ b)", "relative_intensity": 0, "raman_active": false, "kinetic_energy": "O 93%", "motion": "bends BO₃ groups"}, {"frequency_cm-1": 697, "symmetry": "Bu (⊥ b)", "relative_intensity": 17, "raman_active": false, "kinetic_energy": "B 79%, O 21%", "motion": "bends BO₃ groups"}, {"frequency_cm-1": 717, "symmetry": "Au (∥ b)", "relative_intensity": 0, "raman_active": false, "kinetic_energy": "B 79%, O 21%", "motion": "bends BO₃ groups"}, {"frequency_cm-1": 733, "symmetry": "Bg", "relative_intensity": null, "raman_active": true, "kinetic_energy": "B 79%, O 21%", "motion": "bends BO₃ groups"}, {"frequency_cm-1": 748, "symmetry": "Ag", "relative_intensity": null, "raman_active": true, "kinetic_energy": "B 79%, O 21%", "motion": "bends BO₃ groups"}, {"frequency_cm-1": 900, "symmetry": "Bu (⊥ b)", "relative_intensity": 0, "raman_active": false, "kinetic_energy": "O 100%", "motion": "stretches B–O symmetrically"}, {"frequency_cm-1": 905, "symmetry": "Bg", "relative_intensity": null, "raman_active": true, "kinetic_energy": "O 100%", "motion": "stretches B–O symmetrically"}, {"frequency_cm-1": 912, "symmetry": "Au (∥ b)", "relative_intensity": 0, "raman_active": false, "kinetic_energy": "O 100%", "motion": "stretches B–O symmetrically"}, {"frequency_cm-1": 914, "symmetry": "Ag", "relative_intensity": null, "raman_active": true, "kinetic_energy": "O 100%", "motion": "stretches B–O symmetrically"}, {"frequency_cm-1": 1204, "symmetry": "Ag", "relative_intensity": null, "raman_active": true, "kinetic_energy": "B 75%, O 25%", "motion": "stretches B–O antisymmetrically"}, {"frequency_cm-1": 1206, "symmetry": "Au (∥ b)", "relative_intensity": 100, "raman_active": false, "kinetic_energy": "B 77%, O 23%", "motion": "stretches B–O antisymmetrically"}, {"frequency_cm-1": 1212, "symmetry": "Bg", "relative_intensity": null, "raman_active": true, "kinetic_energy": "B 74%, O 26%", "motion": "stretches B–O antisymmetrically"}, {"frequency_cm-1": 1218, "symmetry": "Bu (⊥ b)", "relative_intensity": 85, "raman_active": false, "kinetic_energy": "B 77%, O 23%", "motion": "stretches B–O antisymmetrically"}, {"frequency_cm-1": 1228, "symmetry": "Ag", "relative_intensity": null, "raman_active": true, "kinetic_energy": "B 75%, O 25%", "motion": "stretches B–O antisymmetrically"}, {"frequency_cm-1": 1231, "symmetry": "Bu (⊥ b)", "relative_intensity": 58, "raman_active": false, "kinetic_energy": "B 74%, O 25%", "motion": "stretches B–O antisymmetrically"}, {"frequency_cm-1": 1234, "symmetry": "Bg", "relative_intensity": null, "raman_active": true, "kinetic_energy": "B 75%, O 25%", "motion": "stretches B–O antisymmetrically"}, {"frequency_cm-1": 1242, "symmetry": "Au (∥ b)", "relative_intensity": 43, "raman_active": false, "kinetic_energy": "B 75%, O 25%", "motion": "stretches B–O antisymmetrically"}]}, "structure": {"cell": {"a": 9.663, "b": 9.057, "c": 6.851, "beta": 99.03}, "sites": [["Eu", "4e", 0, 0.1155, 0.25], ["Eu", "8f", 0.187, 0.4381, 0.0669], ["B", "8f", 0.1375, 0.2432, 0.6261], ["O", "8f", 0.0461, 0.3267, 0.4952], ["O", "8f", 0.1374, 0.0905, 0.6127], ["O", "8f", 0.2353, 0.3124, 0.7663]], "relaxed_in": "r²SCAN", "starting_structure": "a measured one from the Crystallography Open Database"}, "ground_state": {"method": "r²SCAN", "program": "dft", "energy_above_hull_meV_per_atom": 4, "magnetic_order": "ferromagnetic"}, "notes_on_the_results": {"notes": ["The second strongest line, at 1218 cm⁻¹, is 85% as strong as the strongest, so a small error could make them change places.", "The Born charges, as means over directions and each element's atoms, are 2.54 for Eu, 2.15 for B and −1.98 for O. A line's dipole needn't follow from the mean Born charges, since their principal values run from 0.54 to 2.99 for B and from −2.77 to −1.18 for O.", "The remaining notes are on the crystal's structure and ground state.", "The crystal's relaxation began in space group R-3c with 22 atoms in the primitive cell, and didn't keep that symmetry.", "Going by its formulas, the lowest mixture of competing phases holds more trivalent Eu than the crystal does. r²SCAN binds that ion too weakly, and so puts the crystal too low against that mixture."]}, "run_times": {"this_property": ["r²SCAN finite-difference Γ-point phonons with their ground state (22 atoms, 147 k-points, spin-polarised): 36 min on 16 vCPUs (Intel Xeon).", "r²SCAN single point with Berry-phase polarisation, 34 runs (22 atoms, 6×6×6 k-mesh, spin-polarised): 18 s to 2.3 min each on 16 vCPUs, summing to 44 min.", "HSE06 single point (22 atoms, 32 k-points, spin-polarised): 79 s on 16 vCPUs (Intel Xeon).", "HSE06 DFPT permittivity and Born charges with their ground state (22 atoms, 32 k-points, further k-points of its own for the field's response, spin-polarised): 16 min on 32 vCPUs (Intel Xeon).", "Together these used 30 vCPU-hours."]}}